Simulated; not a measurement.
{"formula": "Rb3Pa2PuTe6", "space_group": "C2/m", "property": "Bader charges", "method": {"name": "r²SCAN+rVV10, with Bader's analysis of the density", "program": "our DFT code", "known_error": "In our tests on over 100 crystals, our DFT code's and VASP's mean charges of an element differed by 0.01 e in the median, and by about 0.3 e at most, in perchlorates, where our DFT code's match a calculation with all the electrons."}, "notes": ["A Bader charge is not an oxidation state: in a salt it's usually smaller, and in an alloy it also counts how the atoms share the space.", "Our own script averages the atoms' charges, and gives any maximum of the density on a bond between two like atoms of a non-metal or metalloid to those atoms.", "Electrons between the atoms, as in an electride, count as an atom's unless the density has a maximum there.", "The values leave out spin–orbit coupling.", "The remaining notes are on the crystal's structure and ground state.", "Few compounds of Pa have been made, so a missing competing phase is likelier than usual.", "A partly filled 5f shell has several states in r²SCAN, and a calculation can end in one that is up to 0.1 eV per atom above the lowest, with another gap and another ranking of the magnetic orders. In our tests, r²SCAN's volumes for metals with moments on uranium, plutonium or americium ran from 6% too small to 15% too large.", "DFT can miss strong correlation in the 5f bands of protactinium and plutonium, so the real states at the Fermi level may be quite different.", "r²SCAN+rVV10 can give a metal moments that are too large, or that the real one lacks, and can choose the wrong order."], "caution": "The crystal's structure or ground state is in some doubt; see the notes after the results.", "structure": {"cell": {"a": 7.925, "b": 13.643, "c": 8.889, "beta": 107.16}, "sites": [["Rb", "2a", 0, 0, 0], ["Rb", "4g", 0, 0.3349, 0], ["Pa", "4h", 0, 0.1638, 0.5], ["Pu", "2d", 0, 0.5, 0.5], ["Te", "4i", 0.2326, 0, 0.7094], ["Te", "8j", 0.2375, 0.3297, 0.7069]], "relaxed_in": "r²SCAN+rVV10", "starting_structure": "a calculated one from the Alexandria database"}, "values": {"mean_charges_e": {"Rb": 0.77, "Pa": 1.83, "Pu": 1.45, "Te": -1.24}, "mean_basin_volumes_Å3": {"Rb": 29.7, "Pa": 24.8, "Pu": 24.7, "Te": 49.3}}, "ground_state": {"method": "r²SCAN+rVV10", "program": "our DFT code", "energy_above_hull_meV_per_atom": 0, "magnetic_order": "ferromagnetic", "kind_of_order_is_decided_in_this_method": false}, "notes_on_the_results": {"notes": ["The remaining notes are on the crystal's structure and ground state.", "The ground state's moments on protactinium and plutonium are the spins alone, without the orbital moments that spin–orbit coupling brings. The real moments on protactinium and plutonium, and their order, may be quite different, and in many such metals they vanish.", "The magnetic order is undecided, since the lowest states are too close to rank with confidence."]}, "run_times": {"this_property": ["Our DFT code, r²SCAN+rVV10 single point with Bader charges (12 atoms, 240 k-points, spin-polarised): 25 min on 16 vCPUs (Intel Xeon)."]}}